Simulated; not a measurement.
{"formula": "Ag3Cd2RuO6", "space_group": "C2/m", "property": "relaxed structure and formation energy", "method": {"name": "r²SCAN", "program": "dft", "known_error": "On oxides and halides in our tests, it missed measured formation enthalpies by 0.07 eV per atom and volumes by 1% on average. Its competing phases and elements may have used any of our builds. Put on one zero, their energies agreed within 0.13 meV per atom in nine of ten, but about one magnetic run in fifty ended in another state."}, "notes": ["A learned potential took the relaxation's first steps, and DFT finished it. No distortion of lower symmetry was looked for, except any that an order of spins or orbitals brings, so the crystal may be unstable against one.", "The hull is built from a list of measured and predicted phases of these elements, in the same method. Most of those were relaxed by a learned potential and then loosely by DFT, which in a few left the potential's cell as it was.", "In our tests the cohesive energies of 22 transition metals missed by 0.4 eV per atom on average, and a compound carries its elements' errors in proportion.", "A label such as Ag1 counts that element's sites, in the structure's order.", "The formation energy is relative to fcc Ag, hcp Cd, hcp Ru and O₂ molecules.", "Our list of phases has no other structure of this formula, so none was compared.", "A non-collinear magnetic order, of which none was calculated, may be lower.", "Its gap is called direct or indirect in the zone of the magnetic cell, which is twice as large as the crystal's primitive cell and folds its bands.", "The calculation leaves out spin–orbit coupling, which is strong on Ru, and can change or remove the moments, and with them the order and any gap.", "r²SCAN can choose the wrong magnetic order, or give one to a crystal that really has none."], "caution": "Some of these results are doubtful; see the notes after them.", "values": {"formation_energy_eV_per_atom": -0.824, "energy_above_hull_meV_per_atom": 0, "cohesive_energy_eV_per_atom": 3.66, "band_gap_eV": 0.71, "gap_is_direct": false, "least_direct_gap_eV": 0.75, "density_g_per_cm3": 7.06, "volume_Å3_per_atom": 14.62, "magnetic_order": "antiferromagnetic", "kind_of_order_is_decided_in_this_method": true, "net_moment_μB_per_formula_unit": 0.0, "dimensions_of_bonding": 3, "is_polar": false, "nearest_neighbours_Å": {"Ru–O": 1.96, "Ag–O": 2.07, "Cd–O": 2.3}, "neighbours": {"Ag1": "2 O at 2.07 Å (180° apart)", "Ag2": "2 O at 2.07 Å (177° apart) and 1 Ag at 2.95 Å", "Cd": "6 O at 2.30 Å [CdO₆ octahedron, angles 72 to 100°]", "Ru": "6 O at 1.96 Å [RuO₆ octahedron, angles 87 to 93°]", "O1": "1 Ru at 1.96 Å, 1 Ag at 2.07 Å and 2 Cd at 2.30 Å", "O2": "1 Ru at 1.96 Å, 1 Ag at 2.07 Å and 2 Cd at 2.30 Å"}, "shortest_distances_of_other_pairs_Å": {"Cd–Ru": 3.28, "Cd–Cd": 3.28, "Ag–Ru": 3.6, "Ag–Cd": 3.64}, "lowest_mixture_of_other_formulas": [{"formula": "Cd2Ru2O7", "space_group": "Fd-3m", "share_of_atoms": 0.458, "formation_energy_eV_per_atom": -1.211, "structure_is_from": "the Materials Project"}, {"formula": "Ag2O", "space_group": "Pn-3m", "share_of_atoms": 0.375, "formation_energy_eV_per_atom": -0.148, "structure_is_from": "the Materials Project"}, {"formula": "CdO", "space_group": "Fm-3m", "share_of_atoms": 0.167, "formation_energy_eV_per_atom": -1.257, "structure_is_from": "the Materials Project"}], "energy_above_that_mixture_meV_per_atom": -4}, "structure": {"cell": {"a": 5.681, "b": 9.861, "c": 6.569, "beta": 107.57}, "sites": [["Ag", "2a", 0, 0, 0], ["Ag", "4g", 0, 0.3504, 0], ["Cd", "4h", 0, 0.1666, 0.5], ["Ru", "2d", 0, 0.5, 0.5], ["O", "4i", 0.151, 0, 0.3285], ["O", "8j", 0.084, 0.3553, 0.3292]], "relaxed_in": "r²SCAN", "before_relaxation": {"source": "a calculated one from the Alexandria database", "space_group": "C2/m", "cell": {"a": 5.782, "b": 10.063, "c": 6.638, "beta": 107.38}, "sites": [["Ag", "2a", 0, 0, 0], ["Ag", "4g", 0, 0.3517, 0], ["Cd", "4h", 0, 0.1668, 0.5], ["Ru", "2d", 0, 0.5, 0.5], ["O", "4i", 0.1524, 0, 0.3291], ["O", "8j", 0.0856, 0.3553, 0.3298]]}}, "notes_on_the_results": {"notes": ["Through its 6 O, Cd shares edges with 3 Cd and 3 Ru. Through its 6 O, Ru shares edges with 6 Cd. That count leaves out Ag.", "Without a U, the gap in r²SCAN of a compound with moments on an open d shell can be several times too narrow."]}, "run_times": {"relaxation_and_ground_state": ["The learned potential PET-MAD, first guess at the structure, which DFT may not use (12 atoms): 12 s on 4 vCPUs (Intel Xeon).", "r²SCAN single point, 4 runs (12 atoms): from 13 s (100 k-points, light settings) to 27 s (120 k-points, spin-polarised, light settings) on 4 vCPUs (Intel Xeon), summing to 88 s.", "r²SCAN single point, 9 runs (spin-polarised): from 7 s to 45 s (both of those: 24 atoms, 60 k-points, light settings) on 16 vCPUs, summing to 2.8 min.", "r²SCAN relaxation, 2 runs (spin-polarised): 12 s (24 atoms, 60 k-points, 4 steps) and 16 s (12 atoms, 100 k-points, 6 steps) on 16 vCPUs.", "r²SCAN single point with band energies, 2 runs (24 atoms, 120 k-points, spin-polarised): 45 s (bands at 38 k-points) and 74 s (bands at 131 k-points) on 16 vCPUs (Intel Xeon).", "Together these used 91 vCPU-minutes."]}}